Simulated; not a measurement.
{"formula": "Y3IrSe2", "space_group": "Fddd", "property": "relaxed structure and formation energy", "method": {"name": "r²SCAN", "program": "dft", "known_error": "On compounds other than oxides and halides in our tests, it missed measured formation enthalpies by 0.06 eV per atom and volumes by 1.6% on average. Its competing phases and elements may have used any of our builds. Put on one zero, their energies agreed within 0.13 meV per atom in nine of ten, but about one magnetic run in fifty ended in another state."}, "notes": ["A learned potential took the relaxation's first steps, and DFT finished it. No distortion of lower symmetry was looked for, except any that an order of spins or orbitals brings, so the crystal may be unstable against one.", "The values with spin–orbit coupling rest on a further run, with no atom moved. All the others leave it out.", "The hull is built from a list of measured and predicted phases of these elements, in the same method. Most of those were relaxed by a learned potential and then loosely by DFT, which in a few left the potential's cell as it was.", "In our tests the cohesive energies of 22 transition metals missed by 0.4 eV per atom on average, and a compound carries its elements' errors in proportion.", "The states at the Fermi level are averaged over about 0.1 eV.", "A label such as Y1 counts that element's sites, in the structure's order.", "The formation energy is relative to hcp Y (ferromagnetic in r²SCAN, unlike the real metal; the moments lower that metal by about 40 meV per Y atom), fcc Ir and trigonal Se.", "Our list of phases has no other structure of this formula, so none was compared."], "structure": {"origin_choice": 2, "cell": {"a": 8.301, "b": 11.635, "c": 24.321}, "sites": [["Y", "16e", 0.353, 0.125, 0.125], ["Y", "32h", 0.1129, 0.364, 0.2126], ["Ir", "16g", 0.125, 0.125, 0.0416], ["Se", "16g", 0.125, 0.125, 0.3785], ["Se", "16g", 0.125, 0.125, 0.5446]], "relaxed_in": "r²SCAN", "before_relaxation": {"source": "a calculated one from the Alexandria database", "space_group": "Fddd", "origin_choice": 2, "cell": {"a": 8.331, "b": 11.673, "c": 24.43}, "sites": [["Y", "16e", 0.3549, 0.125, 0.125], ["Y", "32h", 0.1133, 0.3644, 0.2124], ["Ir", "16g", 0.125, 0.125, 0.0417], ["Se", "16g", 0.125, 0.125, 0.3784], ["Se", "16g", 0.125, 0.125, 0.5445]]}}, "values": {"formation_energy_eV_per_atom": -1.666, "energy_above_hull_meV_per_atom": 20, "cohesive_energy_eV_per_atom": 5.76, "band_gap_eV": 0.0, "states_at_fermi_level_per_eV_per_atom": 0.64, "unenhanced_sommerfeld_coefficient_mJ_per_K2_per_mol_of_atoms": 1.5, "density_g_per_cm3": 6.98, "volume_Å3_per_atom": 24.47, "magnetic_order": "none", "formation_energy_with_spin_orbit_eV_per_atom": -1.659, "band_gap_with_spin_orbit_eV": 0.0, "states_at_fermi_level_with_spin_orbit_per_eV_per_atom": 0.55, "dimensions_of_bonding": 3, "is_polar": false, "nearest_neighbours_Å": {"Y–Ir": 2.76, "Y–Se": 2.92}, "neighbours": {"Y1": "2 Ir at 2.77 Å and 4 Se (2 at 2.92 and 2 at 2.99 Å)", "Y2": "2 Ir at 2.76 and 2.78 Å and 4 Se at 2.95 to 3.04 Å", "Ir": "6 Y (2 at 2.76, 2 at 2.77 and 2 at 2.78 Å) [octahedron, angles 84 to 93°]", "Se1": "6 Y (2 at 2.92, 2 at 2.97 and 2 at 2.99 Å) [SeY₆ octahedron, angles 83 to 96°]", "Se2": "6 Y (2 at 2.95, 2 at 2.99 and 2 at 3.04 Å) [SeY₆ octahedron, angles 83 to 98°]"}, "shortest_distances_of_other_pairs_Å": {"Y–Y": 3.72}, "lowest_mixture_of_other_formulas": [{"formula": "Y6IrSe5", "space_group": "C2/m", "share_of_atoms": 0.8, "formation_energy_eV_per_atom": -1.891, "structure_is_from": "Alexandria"}, {"formula": "Y4Ir3", "space_group": "R-3m", "share_of_atoms": 0.14, "formation_energy_eV_per_atom": -0.859, "structure_is_from": "Alexandria"}, {"formula": "YIr2", "space_group": "Fd-3m", "share_of_atoms": 0.06, "formation_energy_eV_per_atom": -0.872, "structure_is_from": "the Materials Project"}], "energy_above_that_mixture_meV_per_atom": 20}, "notes_on_the_results": {"notes": ["Through its 4 Se, each Y shares edges with 5 Y, and corners with 10 Y (Y–Se–Y 83 to 177°). That count leaves out Ir.", "No lower state came from starting with parallel or opposed spins. The first, coarse run had moments, which died in the relaxation."]}, "run_times": {"relaxation_and_ground_state": ["The learned potential PET-MAD, first guess at the structure, which DFT may not use (24 atoms): 10 s on 4 vCPUs (AMD EPYC).", "r²SCAN single point (24 atoms, 25 k-points, spin-polarised): 57 s on 4 vCPUs (Intel Xeon).", "r²SCAN single point, 15 runs: from 15 s (24 atoms, 75 k-points, light settings) to 6.3 min (48 atoms, 36 k-points, spin-polarised, light settings) on 16 vCPUs, summing to 19 min.", "r²SCAN relaxation, 2 runs (24 atoms, 96 k-points, spin-polarised, 5 steps): 85 s to 1.9 min each on 16 vCPUs (Intel Xeon).", "r²SCAN single point with band energies (24 atoms, 96 k-points, bands at 77 k-points): 50 s on 16 vCPUs (Intel Xeon).", "r²SCAN single point with density of states (24 atoms, 32 k-points, 256-point k-mesh for the density of states): 52 s on 16 vCPUs (Intel Xeon).", "r²SCAN+SOC single point with density of states (24 atoms, 32 k-points, 256-point k-mesh for the density of states): 95 s on 16 vCPUs (Intel Xeon).", "Together these used 6.8 vCPU-hours."]}}